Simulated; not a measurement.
{"formula": "Ba2YReO6", "space_group": "Fm-3m", "property": "electric field gradients and quadrupole couplings", "method": {"name": "r²SCAN", "program": "dft", "known_error": "In our tests on 74 crystals, none a known magnet or with a U, 83 quadrupole couplings lay typically 10% from the measured ones, but small ones can be far off, and in four salts with nearly degenerate d orbitals Fe's Mössbauer splittings were mostly 1.6 to 3 times too large."}, "notes": ["The gradients are for atoms at rest. Vzz is the tensor's principal value of largest size. A coupling is the size of eQVzz/h, for the isotope's tabulated quadrupole moment Q (Stone, IAEA, INDC(NDS)-0833, 2021).", "Spin–orbit coupling is left out, which can move the gradients at and beside Re. In our tests it moved some heavy elements' by next to nothing, and Bi's in Bi₂Se₃ by over half.", "The gradients are those of the magnetic state, whose order, uneven filling of the orbitals or slight distortion can give a site a gradient or an asymmetry that the structure's symmetry forbids. Where it makes a site's atoms differ, the largest is given. An NQR line leaves out the hyperfine field of that order, which would split it.", "The remaining notes are on the crystal's structure and ground state.", "Without a U, r²SCAN can turn an insulating oxide or halide with moments into a metal.", "The magnetic orders were compared without spin–orbit coupling, which is strong on Re, and can change which is lowest.", "r²SCAN can give a metal moments that are too large, or that the real one lacks, and can choose the wrong order."], "caution": "The crystal's structure or ground state is in some doubt; see the notes after the results.", "structure": {"cell": {"a": 8.384}, "sites": [["Ba", "8c", 0.25, 0.25, 0.25], ["Y", "4a", 0, 0, 0], ["Re", "4b", 0.5, 0.5, 0.5], ["O", "24e", 0.2655, 0, 0]], "relaxed_in": "r²SCAN", "starting_structure": "a calculated one from the Materials Project"}, "values": {"sites": {"Ba": {"Vzz_1e21_V_per_m2": 0.0}, "Y": {"Vzz_1e21_V_per_m2": 0.0}, "Re": {"Vzz_1e21_V_per_m2": 0.0}, "O": {"Vzz_1e21_V_per_m2": 2.27, "asymmetry": 0.0, "Vzz_axis": "along ⟨100⟩ (towards a neighbouring Re)", "isotope": "17O", "quadrupole_coupling_size_MHz": 1.41, "highest_NQR_line_MHz": 0.422}}}, "ground_state": {"method": "r²SCAN", "program": "dft", "energy_above_hull_meV_per_atom": 0, "magnetic_order": "ferromagnetic", "kind_of_order_is_decided_in_this_method": false}, "notes_on_the_results": {"notes": ["Among the atoms of O, Vzz lies along 3 different directions.", "By Löwdin's projections, O's p orbital along the axis of Vzz holds 1.61 electrons, and the two across it 1.68 each on average. These counts move charge from anions to cations, so they compare only between sites with like neighbours, and to about 0.03 electron. In our tests an imbalance of under 0.2 electron followed the gradient poorly.", "The remaining notes are on the crystal's structure and ground state.", "The magnetic order is undecided, since the lowest states are too close to rank with confidence.", "The Re ions lie on a symmetry axis and, by a rough count from the net moment, may have their d level partly filled. Uniform strains that split it led to no clearly lower state, but no run started from a Jahn–Teller distortion that alternates from ion to ion. So r²SCAN could have missed a gap that needs such a distortion, or an order of the orbitals or charges."]}, "run_times": {"this_property": ["r²SCAN single point with electric field gradients, 2 runs (10 atoms, spin-polarised): 11 s (11×11×11 k-mesh) and 18 s (14×14×14 k-mesh) on 16 vCPUs (AMD EPYC).", "r²SCAN single point (10 atoms, 9×9×9 k-mesh, spin-polarised): 23 s on 4 vCPUs (AMD EPYC).", "Together these used 9.3 vCPU-minutes."]}}